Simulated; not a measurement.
{"formula": "Ta2NbRu", "space_group": "P4/mmm", "property": "plasma frequency and Fermi velocity", "method": {"name": "r²SCAN", "program": "The DFT code and BoltzTraP2 26.3.1", "known_error": "In our tests on 28 metals, its plasma frequencies missed the measured ones by 13% in the median and were mostly too high, most of all in the magnets Fe and FeSn, at 1.7 and 2.6 times the measured."}, "notes": ["BoltzTraP2 interpolated the bands from 676 irreducible k-points. The sums over the Fermi surface are at 300 K, without spin–orbit coupling. The plasma frequency is Drude's, unscreened. All electrons are taken to have one mean free path λ, which isn't calculated. Correlations that make electrons heavier are left out."], "structure": {"cell": {"a": 4.556, "c": 3.207}, "sites": [["Ta", "2e", 0, 0.5, 0.5], ["Nb", "1a", 0, 0, 0], ["Ru", "1c", 0.5, 0.5, 0]], "relaxed_in": "r²SCAN", "starting_structure": "a calculated one from the Open Quantum Materials Database"}, "values": {"plasma_frequency_eV": 5.77, "rms_fermi_velocity_1e5_m_per_s": 6.98, "resistivity_times_mean_free_path_1e-16_ohm_m2": 10.8, "lowest_plasma_frequency_eV": 5.73, "highest_plasma_frequency_eV": 5.78, "resistivity_times_mean_free_path_along_best_axis_1e-16_ohm_m2": 10.6, "resistivity_times_mean_free_path_along_worst_axis_1e-16_ohm_m2": 11.2}, "ground_state": {"method": "r²SCAN", "program": "dft", "energy_above_hull_meV_per_atom": 0, "magnetic_order": "none"}, "notes_on_the_results": {"notes": ["The plasma frequency is 5.78 eV in the ab plane and 5.73 along c, with a root mean square of 5.77. On their own k-mesh, these sums have 0.43 states per eV and atom at the Fermi level.", "The resistivity times λ is 10.6 × 10⁻¹⁶ Ω m² in the ab plane and 11.2 along c, with a harmonic mean of 10.8."]}, "run_times": {"this_property": ["r²SCAN single point with band energies, 5 runs (4 atoms, 648 k-points): from 10 s (bands at 110 k-points) to 17 s (bands at 676 k-points) on 4 vCPUs (AMD EPYC), summing to 68 s.", "BoltzTraP2, band interpolation and Boltzmann transport, 3 runs (4 atoms, 5 bands): from 10 s (110 irreducible k-points) to 14 s (676 irreducible k-points) on 4 vCPUs (AMD EPYC), summing to 35 s.", "Together these used 6.9 vCPU-minutes."]}}